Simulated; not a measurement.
{"material": "monolayer GaS on Y(0001)", "family": "contacts to monolayer semiconductors", "design": {"channel": "GaS", "contact": "Y", "face": null}, "system": "monolayer GaS on Y(0001)", "channel": "GaS", "contact": "Y", "contact_structure": "hcp", "contact_face": "(0001)", "method": "One unstrained sheet on a slab of the contact, relaxed in r²SCAN+rVV10 by our DFT code, with 0.1 eV of Gaussian smearing, from a structure that the learned potential PET-MAD had chosen and relaxed. The free sheet's HSE06 band edges, with spin–orbit shifts from r²SCAN in VASP, are placed by the electrostatic potential at the sheet's innermost atoms. The values are the cells' weighted mean.", "check_against_measurements": {"summary": "Against published spectra of 18 monolayers on clean conductors (such as those of Bruix et al.), hole barriers were 0.20 eV off (root mean square, and 0.64 at worst), and the change from one channel to another 0.13 eV off, while three monolayer transistors' electron barriers (Xing et al. and Liu et al.) were 0.16 to 0.63 eV under the calculated ones. The change from one contact to another is much less sure: in those spectra it was 0.23 eV off, no better than predicting no change (0.20), and in devices, mostly of thicker flakes that were calculated as one sheet, it was 0.34 eV off against 0.42, a gain that rests on one laboratory's series, with only 5 of 14 large calculated changes measured at half their size or more. One more measured contact gave no result, as its relaxation didn't settle. A later comparison, with one spectrum each of MoSSe, WSSe, PtTe₂, phosphorene, arsenene and PbI₂ (such as that of Sakano et al.), was worse: their hole barriers were 0.38 eV off (0.73 for phosphorene), and a change of channel 0.41 eV, against 0.73 for predicting none. Beyond those, only the dichalcogenides of Mo and W, PtSe₂, InSe and GaSe were compared. The other properties, the metallic compounds and most of the other contacts weren't.", "properties": {"electron barrier": {"bar": "missed, with an error of 0.23 eV in a change of contact in spectra, against 0.20 for predicting no change, though it met the bar in devices and, over all the spectra, for a change of channel", "least_change_taken_as_resolved": "0.45 eV"}, "hole barrier": {"bar": "missed, with an error of 0.23 eV in a change of contact in spectra, against 0.20 for predicting no change, though it met the bar in devices and, over all the spectra, for a change of channel", "least_change_taken_as_resolved": "0.45 eV"}}, "failed": {"a barrier's change between two contacts, against spectra": "an error in a change of 0.23 eV, against a bar of 0.40 and 0.20 for predicting no change, though it beat that against devices"}}, "limits": "This is an ideal, clean and static contact to an undoped sheet, unlike a metal that is evaporated straight onto one. The free sheet's edges are moved rigidly, which leaves out the contact's screening of the gap and the mixing of their states. Barriers read from transistors can be far lower. Only pure Fe, Co and Ni have spin, and no charge density wave is looked for, though a contact's free top layer can relax into one. The sheet can shift one thin slab's work function by up to about 0.3 eV.", "caution": "Some of these results are doubtful; see the notes after them.", "definitions": "The electron barrier is the sheet's conduction edge less the Fermi level, and the hole barrier the Fermi level less its valence edge. The spacing is between the two facing planes of atoms. The work of separation parts the two without letting either relax.", "free_sheet": {"structure": "GaSe type", "lattice_A": [3.576, 3.576], "ionisation_energy_eV": 6.808, "electron_affinity_eV": 3.534}, "values": {"electron_barrier_eV": 1.814, "hole_barrier_eV": 1.461, "work_function_of_slab_underside_eV": 3.435, "vacuum_level_change_on_adding_sheet_eV": 2.157, "rigid_work_of_separation_J_per_m2": 5.33, "spacing_between_outer_planes_A": 1.8}, "cells": [{"contact_thickness": "4 planes", "contact_strains": [-0.0252, -0.0252], "area_A2": 11.07, "weight": 0.5, "values": {"electron_barrier_eV": 1.931, "hole_barrier_eV": 1.344, "work_function_of_slab_underside_eV": 3.435, "vacuum_level_change_on_adding_sheet_eV": 2.286, "rigid_work_of_separation_J_per_m2": 5.176, "spacing_between_outer_planes_A": 1.81}, "largest_force_eV_per_A": 0.038, "structure_from_learned_potential": {"cell_A": [[3.576, 0.0, 0.0], [-1.788, 3.097, 0.0], [0.0, 0.0, 29.617]], "symbols": ["Ga", "Ga", "S", "S", "Y", "Y", "Y", "Y"], "positions_A": [[0.06, 2.361, 21.528], [0.002, 2.09, 18.968], [0.058, 4.425, 22.617], [0.004, 4.144, 17.652], [0.002, -0.007, 15.536], [0.0, 2.065, 12.718], [0.0, 0.0, 9.786], [0.0, 2.065, 7.0]]}, "structure_after_dft": {"cell_A": [[3.576, 0.0, 0.0], [-1.788, 3.097, 0.0], [0.0, 0.0, 29.617]], "symbols": ["Ga", "Ga", "S", "S", "Y", "Y", "Y", "Y"], "positions_A": [[0.063, 2.18, 21.193], [0.078, 0.105, 19.234], [0.065, 4.244, 22.31], [0.062, 4.209, 17.553], [0.051, 0.07, 15.742], [0.0, 2.065, 12.788], [0.0, 0.0, 9.887], [0.0, 2.065, 7.046]]}}, {"contact_thickness": "5 planes", "contact_strains": [-0.0252, -0.0252], "area_A2": 11.07, "weight": 0.5, "values": {"electron_barrier_eV": 1.697, "hole_barrier_eV": 1.577, "work_function_of_slab_underside_eV": 3.434, "vacuum_level_change_on_adding_sheet_eV": 2.028, "rigid_work_of_separation_J_per_m2": 5.483, "spacing_between_outer_planes_A": 1.79}, "largest_force_eV_per_A": 0.011, "structure_from_learned_potential": {"cell_A": [[3.576, 0.0, 0.0], [-1.788, 3.097, 0.0], [0.0, 0.0, 32.255]], "symbols": ["Ga", "Ga", "S", "S", "Y", "Y", "Y", "Y", "Y"], "positions_A": [[3.296, -0.064, 24.138], [4.76, 0.664, 22.118], [3.319, 2.005, 25.255], [3.614, 2.074, 20.387], [0.005, -0.01, 18.587], [0.0, 2.065, 15.627], [0.0, 0.0, 12.717], [0.0, 2.065, 9.79], [0.0, 0.0, 7.0]]}, "structure_after_dft": {"cell_A": [[3.576, 0.0, 0.0], [-1.788, 3.097, 0.0], [0.0, 0.0, 32.255]], "symbols": ["Ga", "Ga", "S", "S", "Y", "Y", "Y", "Y", "Y"], "positions_A": [[3.268, -0.098, 24.097], [4.856, 0.724, 22.148], [3.278, 1.97, 25.214], [3.606, 2.088, 20.367], [-0.008, 0.001, 18.576], [0.0, 2.065, 15.628], [0.0, 0.0, 12.769], [0.0, 2.065, 9.858], [0.0, 0.0, 7.002]]}}], "notes_on_the_results": {"notes": ["a bond in the sheet has changed by over 10%, so the barriers only say where the free sheet's edges would lie"]}, "run_times": ["starting structure from the learned potential PET-MAD, 2 runs (8 to 9 atoms): 17 to 25 s each on 16 vCPUs (AMD EPYC).", "r²SCAN+rVV10 relaxation in our DFT code, 3 runs (8 to 9 atoms): 45 to 233 s each on 16 vCPUs (Intel Xeon).", "r²SCAN+rVV10 single point in our DFT code, 2 runs (8 to 9 atoms): 26 to 62 s each on 16 vCPUs (Intel Xeon).", "r²SCAN+rVV10 single points on the whole and its two parts in our DFT code, 2 runs (8 to 9 atoms): 23 to 48 s each on 16 vCPUs (AMD EPYC, Intel Xeon)."]}